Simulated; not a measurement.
{"formula": "Mn(NO3)2", "space_group": "Pa-3", "property": "a calculation that gave no result", "of": {"calculation": "magnetocrystalline anisotropy", "settings": {"functional": "r2SCAN", "self-consistent": false}}, "method": {"name": "magnetocrystalline anisotropy, for the crystal as relaxed in r²SCAN+U (U = 1.7 eV on Mn)", "program": "dft"}, "notes": ["The remaining notes are on the crystal's structure and ground state.", "In our tests on oxides of divalent Mn or Ni, the gap in r²SCAN with a U was mostly too narrow, by up to 1.8 eV.", "r²SCAN+U can choose the wrong magnetic order, or give one to a crystal that really has none."], "caution": "The crystal's structure or ground state is in some doubt; see the notes after the results.", "structure": {"cell": {"a": 7.664}, "sites": [["Mn", "4a", 0, 0, 0], ["N", "8c", 0.3268, 0.3268, 0.3268], ["O", "24d", 0.0534, 0.7168, 0.3172]], "relaxed_in": "r²SCAN+U (U = 1.7 eV on Mn)", "starting_structure": "a measured one from the Crystallography Open Database"}, "ground_state": {"method": "r²SCAN+U", "program": "dft", "energy_above_hull_meV_per_atom": 0, "magnetic_order": "antiferromagnetic"}, "notes_on_the_results": {"notes": ["The anisotropy is not settled, since the spins' response to spin–orbit coupling comes out unstable. An unstable response may be the method's fault, or the calculated collinear order may be no minimum.", "The remaining notes are on the crystal's structure and ground state.", "Its volume ends 6% larger than in the measured structure from which it began, which is beyond the usual error."]}, "run_times": {"this_calculation": ["r²SCAN single point with force-theorem magnetic anisotropy, stopped by an error, 3 runs (36 atoms, 3×3×3 k-mesh, spin-polarised): 42 s to 1.9 min each on 16 vCPUs (AMD EPYC), summing to 3.7 min."]}}